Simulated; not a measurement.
{"formula": "Ba4Au2AsP", "space_group": "P2/m", "property": "dielectric response", "method": {"name": "r²SCAN perturbation theory for the field, and r²SCAN+rVV10 finite displacements for the vibrations, at 0 K", "program": "dft", "known_error": "In our tests against measurements, in r²SCAN, electronic permittivities over 5, in transition metals' compounds, were typically 16% too high (12 crystals), and static ones under 20 in those compounds were 13% off (10, mostly measured at room temperature)."}, "notes": ["In our tests on crystals that have gaps under 1.5 eV and no Pb or Bi, the electronic permittivity was up to 40% off.", "The indices and the reflectance, at normal incidence, hold well below the gap and above the vibrations, and the polarisability is by Clausius and Mossotti's relation. A single permittivity is a mean over directions, and the single index and the reflectance follow from the mean electronic permittivity. The principal indices are listed lowest first, and the birefringence is their spread.", "Tensors have x along a and y in the plane of a and b, and a Born tensor is that of the atom at its site's listed position, with a row for each direction of the field. An element's sites are numbered in the structure's order.", "The listed frequencies are harmonic, at Γ and transverse, with each degenerate set given once. Stability away from Γ wasn't calculated.", "The values leave out spin–orbit coupling.", "The remaining notes are on the crystal's structure and ground state.", "With spin–orbit coupling a gap in r²SCAN+rVV10 is usually too narrow, so it needn't be nearer the real one than the gap without."], "caution": "Some of these results are doubtful; see the notes after them.", "structure": {"cell": {"a": 7.964, "b": 4.74, "c": 8.211, "beta": 110.1}, "sites": [["Ba", "2m", 0.2737, 0, 0.7541], ["Ba", "2n", 0.2749, 0.5, 0.2619], ["Au", "1a", 0, 0, 0], ["Au", "1f", 0, 0.5, 0.5], ["As", "1e", 0.5, 0.5, 0], ["P", "1g", 0.5, 0, 0.5]], "relaxed_in": "r²SCAN+rVV10", "starting_structure": "a calculated one from the Alexandria database"}, "values": {"static_permittivity": 16.9, "electronic_permittivity": 9.95, "ionic_permittivity": 6.96, "refractive_index": 3.15, "principal_refractive_indices": [3.109, 3.109, 3.242], "birefringence": 0.134, "reflectance_below_the_gap": 0.269, "electronic_polarisability_Å3_per_formula_unit": 52.0, "static_permittivity_tensor": [[16.2, 0, -0.4], [0, 17.3, 0], [-0.4, 0, 17.2]], "electronic_permittivity_tensor": [[10.4, 0, 0.3], [0, 9.67, 0], [0.3, 0, 9.79]], "born_charges_e": [{"site": "Ba1", "mean": 2.44, "tensor": [[2.27, 0, -0.11], [0, 2.53, 0], [-0.1, 0, 2.52]]}, {"site": "Ba2", "mean": 2.46, "tensor": [[2.28, 0, -0.09], [0, 2.58, 0], [-0.1, 0, 2.52]]}, {"site": "Au1", "mean": -0.94, "tensor": [[-0.81, 0, 0.06], [0, -1.01, 0], [0.06, 0, -1.01]]}, {"site": "Au2", "mean": -0.91, "tensor": [[-0.82, 0, 0.07], [0, -0.98, 0], [0.07, 0, -0.93]]}, {"site": "As", "mean": -3.97, "tensor": [[-3.76, 0, 0.07], [0, -4.08, 0], [0.07, 0, -4.07]]}, {"site": "P", "mean": -3.98, "tensor": [[-3.71, 0, 0.2], [0, -4.14, 0], [0.21, 0, -4.08]]}], "infrared_active_frequencies_cm-1": [25, 34, 45, 58, 58, 64, 65, 66, 89, 121, 127, 134, 174, 179, 199], "permittivity_that_each_adds": [0.03, 0.0, 0.0, 0.19, 0.2, 0.1, 0.15, 0.03, 0.07, 0.46, 1.15, 1.68, 1.17, 1.11, 0.6], "other_optical_frequencies_cm-1": [72, 76, 81, 81, 114, 116], "highest_polar_longitudinal_frequency_cm-1": 224}, "ground_state": {"method": "r²SCAN+rVV10", "program": "dft", "energy_above_hull_meV_per_atom": 90, "magnetic_order": "none"}, "notes_on_the_results": {"notes": ["The least direct gap is only 0.76 eV in r²SCAN+rVV10, whose gaps are usually too narrow, so the electronic permittivity and the figures that grow with it may be too large. In our tests r²SCAN's ε∞ was 7% above measurement in GaAs, but 29% in Cu₂O, whose band edge has d states.", "Of the 6.96 that the ions add to the mean permittivity, 1.68 comes from the vibration at 134 cm⁻¹ (kinetic energy 73% As and 22% Ba), 1.17 from that at 174 cm⁻¹ (91% P) and 1.15 from that at 127 cm⁻¹ (74% As and 26% Ba). The lowest vibration that adds 0.1 or more is at 58 cm⁻¹ (63% Au and 30% Ba), and adds 0.19. The polar vibrations' mean frequency, weighted by what each adds and taken over inverse squares, is 121 cm⁻¹. That leaves out those under 58 cm⁻¹, which together add only 0.04.", "The lowest optical vibration's kinetic energy is 49% Au and 40% Ba, and the highest one's 89% P.", "The structure's symmetry forbids piezoelectricity.", "The remaining notes are on the crystal's structure and ground state.", "At its size, the gap in r²SCAN+rVV10 is typically 20 to 40% too narrow, by our tests, and can be under half the real one."]}, "run_times": {"this_property": ["r²SCAN+rVV10 finite-difference Γ-point phonons with their ground state (8 atoms, 140 k-points): 3.2 min on 16 vCPUs (Intel Xeon).", "r²SCAN DFPT permittivity and Born charges with their ground state (8 atoms, 140 k-points, further k-points of its own for the field's response): 53 s on 16 vCPUs (AMD EPYC).", "Together these used 65 vCPU-minutes."]}}